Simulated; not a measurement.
{"formula": "LaAu2Ge2", "space_group": "I4/mmm", "property": "relaxed structure and ground state", "method": {"name": "BEEF-vdW", "program": "VASP 6.6.1", "in_general": "The crystal is relaxed with density functional theory in VASP, a plane-wave PAW code, using BEEF-vdW, a nonlocal van der Waals functional that was trained on molecules, solids and surfaces, with spin. DFT starts from a learned potential's guess (PET-MAD or PET-OMat) where that lies near the starting structure, and from the starting structure too where the guess goes far. A few collinear magnetic orders are tried wherever a moment survives, and the relaxation keeps the starting symmetry unless such an order lowers it. All this is at 0 K, for perfectly ordered crystals, without zero-point energy, spin–orbit coupling or a Hubbard U. VASP gives the energies, forces and stresses, and our own optimiser moves the atoms and the cell, with the stress corrected for the finite cutoff."}, "structure": {"cell": {"a": 4.512, "c": 10.758}, "sites": [["La", "2a", 0, 0, 0], ["Au", "4d", 0, 0.5, 0.25], ["Ge", "4e", 0, 0, 0.3843]], "relaxed_in": "BEEF-vdW", "starting_structure": "a calculated one from the Alexandria database", "before_relaxation": {"space_group": "I4/mmm", "cell": {"a": 4.516, "c": 10.514}, "sites": [["La", "2a", 0, 0, 0], ["Au", "4d", 0, 0.5, 0.25], ["Ge", "4e", 0, 0, 0.3815]]}}, "values": {"volume_Å3_per_atom": 21.9, "density_g_per_cm3": 10.28, "formation_energy_eV_per_atom": -0.555, "band_gap_eV": 0.0, "magnetic_order": "none"}, "notes_on_the_results": {"notes": ["Relaxed LaAu₂Ge₂: space group I4/mmm, 5 atoms in the primitive cell, 21.90 Å³ per atom, 10.28 g/cm³", "Neighbours: La has 8 Ge at 3.42 Å and 8 Au at 3.51 Å. Au has 4 Ge at 2.68 Å, 4 Au at 3.19 Å and 4 La at 3.51 Å. Ge has 1 Ge at 2.49 Å, 4 Au at 2.68 Å and 4 La at 3.42 Å.", "Formation energy: −0.555 eV per atom, from double hcp La (space group P6_3/mmc), fcc Au (space group Fm-3m) and Ge (space group Fd-3m).", "Magnetism: no moments. No lower state came from starting with parallel spins.", "Band gap (BEEF-vdW): none, so it is a metal. The density of states at the Fermi level, averaged over about 0.1 eV, is 0.33 per eV per atom."]}, "run_times": {"this_calculation": ["The learned potential PET-MAD, first guess at the structure, which DFT may not use (5 atoms): 12 s on 4 vCPUs (Intel Xeon).", "VASP, BEEF-vdW single point, 4 runs (5 atoms): from 34 s (200 k-points, light settings) to 99 s (200 k-points, spin-polarised, light settings) on 16 vCPUs (AMD EPYC), summing to 4.0 min.", "The learned potential PET-OMat, finite-difference Hessian to precondition DFT's relaxation (5 atoms): 12 s on 4 vCPUs (Intel Xeon).", "VASP, BEEF-vdW relaxation (5 atoms, 200 k-points, 3 steps): 2.3 min on 16 vCPUs (Intel Xeon).", "VASP, BEEF-vdW single point with band energies (5 atoms, 400 k-points, bands at 111 k-points): 2.2 min on 16 vCPUs (AMD EPYC).", "Together these used 2.3 vCPU-hours."]}}